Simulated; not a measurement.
{"formula": "Na3Pb2PaTe6", "space_group": "C2/m", "property": "relaxed structure and formation energy", "method": {"name": "r²SCAN+rVV10", "program": "dft", "known_error": "On compounds of Pa to Cm in our tests, with or without rVV10, it missed over 50 measured formation enthalpies by 0.07 to 0.08 eV per atom and 147 volumes by 2.2% on average. Its competing phases and elements may have used any of our builds. Put on one zero, their energies agreed within 0.13 meV per atom in nine of ten, but about one magnetic run in fifty ended in another state."}, "notes": ["A learned potential took the relaxation's first steps, and DFT finished it. No distortion of lower symmetry was looked for, except any that an order of spins or orbitals brings, so the crystal may be unstable against one.", "The values with spin–orbit coupling rest on a further run, with no atom moved. All the others leave it out. With Pa to Cm we haven't tested the coupling's effect on the formation energy against measurement, and it can differ much between functionals and between programs.", "The hull is built from a list of measured and predicted phases of these elements, in the same method. Most of those were relaxed by a learned potential and then loosely by DFT, which in a few left the potential's cell as it was.", "In our tests the cohesive energies of Th to Cm missed by up to 1 eV per atom.", "Without spin–orbit coupling, which lowers free atoms of Tl, Pb, Bi and Po, the cohesive energy is too high.", "A label such as Na1 counts that element's sites, in the structure's order.", "The formation energy is relative to bcc Na, fcc Pb, tetragonal Pa and trigonal Te.", "Our list of phases has no other structure of this formula, so none was compared.", "Few compounds of Pa have been made, so a missing competing phase is likelier than usual.", "Protactinium has no stable isotope, so this crystal is radioactive.", "Without spin–orbit coupling, the gap in r²SCAN+rVV10 of a compound of Pb, Bi or Po can be far wider than the real one, as it is in PbTe and Bi₂Te₃.", "With spin–orbit coupling a gap in r²SCAN+rVV10 is usually too narrow, so it needn't be nearer the real one than the gap without."], "structure": {"cell": {"a": 7.876, "b": 13.644, "c": 7.757, "beta": 109.88}, "sites": [["Na", "2a", 0, 0, 0], ["Na", "4g", 0, 0.3245, 0], ["Pb", "4h", 0, 0.1648, 0.5], ["Pa", "2d", 0, 0.5, 0.5], ["Te", "4i", 0.2689, 0, 0.7402], ["Te", "8j", 0.2364, 0.3433, 0.74]], "relaxed_in": "r²SCAN+rVV10", "before_relaxation": {"source": "a calculated one from the Alexandria database", "space_group": "C2/m", "cell": {"a": 7.957, "b": 13.796, "c": 7.873, "beta": 109.87}, "sites": [["Na", "2a", 0, 0, 0], ["Na", "4g", 0, 0.3244, 0], ["Pb", "4h", 0, 0.1649, 0.5], ["Pa", "2d", 0, 0.5, 0.5], ["Te", "4i", 0.2694, 0, 0.7368], ["Te", "8j", 0.2347, 0.3441, 0.737]]}}, "values": {"formation_energy_eV_per_atom": -0.925, "energy_above_hull_meV_per_atom": 0, "cohesive_energy_eV_per_atom": 3.55, "band_gap_eV": 1.13, "gap_is_direct": false, "least_direct_gap_eV": 1.14, "density_g_per_cm3": 6.27, "volume_Å3_per_atom": 32.67, "magnetic_order": "none", "formation_energy_with_spin_orbit_eV_per_atom": -0.899, "band_gap_with_spin_orbit_eV": 0.94, "least_direct_gap_with_spin_orbit_eV": 0.96, "dimensions_of_bonding": 3, "is_polar": false, "nearest_neighbours_Å": {"Pa–Te": 3.02, "Na–Te": 3.18, "Pb–Te": 3.21}, "neighbours": {"Na1": "6 Te (4 at 3.18 and 2 at 3.38 Å) [NaTe₆ octahedron, angles 85 to 95°]", "Na2": "6 Te (2 at 3.19, 2 at 3.26 and 2 at 3.28 Å) [NaTe₆ octahedron, angles 83 to 94°]", "Pb": "6 Te (2 at 3.21, 2 at 3.23 and 2 at 3.24 Å) [PbTe₆ octahedron, angles 83 to 94°]", "Pa": "6 Te at 3.02 Å [PaTe₆ octahedron]", "Te1": "1 Pa at 3.02 Å, 2 Pb at 3.21 Å and 3 Na (2 at 3.26 and 1 at 3.38 Å)", "Te2": "1 Pa at 3.02 Å, 3 Na (1 at 3.18, 1 at 3.19 and 1 at 3.28 Å) and 2 Pb at 3.23 and 3.24 Å"}, "lowest_mixture_of_other_formulas": [{"formula": "Na3PaTe4", "space_group": "P2/c", "share_of_atoms": 0.667, "formation_energy_eV_per_atom": -1.119, "structure_is_from": "Alexandria"}, {"formula": "PbTe", "space_group": "Fm-3m", "share_of_atoms": 0.333, "formation_energy_eV_per_atom": -0.489, "structure_is_from": "the Materials Project"}], "energy_above_that_mixture_meV_per_atom": -15}, "notes_on_the_results": {"notes": ["Through its 6 Te, each Na shares edges with 6 Na, 4 Pb and 2 Pa, and corners with 4 Pb and 2 Pa. Through its 6 Te, Pb shares edges with 6 Na, 3 Pb and 3 Pa, and corners with 6 Na. Through its 6 Te, Pa shares edges with 6 Na and 6 Pb, and corners with 6 Na.", "The relaxed crystal is itself among the listed phases, one from Alexandria.", "No moments survive from a start with parallel spins.", "The band gap is indirect, from the zone-boundary point k = (0, 1, 0) to the zone-boundary point k = (0, 1, 0.5). The least direct gap lies at the zone-boundary point k = (0, 1, 0). Here k is in the reciprocal axes of the conventional cell.", "Spin–orbit coupling changes the gap by at most a third, and on average narrows the direct gaps by under a third of the least one, so the bands are taken not to be inverted by it."]}, "run_times": {"relaxation_and_ground_state": ["The learned potential PET-MAD, first guess at the structure, which DFT may not use (12 atoms): 16 s on 4 vCPUs (AMD EPYC).", "r²SCAN+rVV10 single point, 2 runs (12 atoms, 3×3×3 k-mesh): 20 s and 47 s (spin-polarised) on 4 vCPUs (Intel Xeon).", "r²SCAN+rVV10 single point (12 atoms, 108 k-points): 15 s on 16 vCPUs (Intel Xeon).", "r²SCAN+rVV10 relaxation (12 atoms, 3×3×3 k-mesh, 6 steps): 30 s on 16 vCPUs (Intel Xeon).", "r²SCAN+rVV10 single point with band energies, 2 runs (12 atoms, 3×3×3 k-mesh): 10 s (bands at 82 k-points) and 11 s (bands at 88 k-points) on 16 vCPUs (AMD EPYC).", "r²SCAN+rVV10 single point with band energies (12 atoms, 3×3×3 k-mesh, bands at 15 k-points): 30 s on 4 vCPUs (Intel Xeon).", "r²SCAN+rVV10+SOC single point with band energies, 2 runs (12 atoms, 3×3×3 k-mesh): 10 s (bands at 9 k-points) and 27 s (with a search for the band edges over many further k-points) on 16 vCPUs.", "Together these used 35 vCPU-minutes."]}}